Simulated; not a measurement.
{"formula": "SrCa2Ga6", "space_group": "P6/mmm", "property": "orbital make-up of the electronic states", "method": {"name": "r²SCAN, with Löwdin's projections of the states", "program": "our DFT code", "known_error": "In our tests on 61 crystals, our DFT code and VASP agreed within 0.05 eV on a centre and 1 point on a share nine times in ten, but another choice of orbitals often changes a share by 10 to 60% of itself, and typically moves a centre by 0.1 eV, or by 0.3 for an early metal's d and 0.7 for a metal's p."}, "notes": ["Our DFT code projects the states on free atoms' orbitals, made orthogonal by Löwdin's method, and our own script averages over energy, so counts and shares are approximate.", "A shell's centre is the mean energy of the middle 80% of its filled states, over all its element's atoms, and its marks are the means around their 10% and 90% points. Its count includes its share of the bonds, so a formally empty shell has one too.", "Energies are from the Fermi level, and states are counted down to −17 eV. A shell may have gaps between its marks, so its centre is a mean and needn't be a level. Weight in a distant band can pull a mark far out, and the centre too.", "Densities of states are of both spins, and are converged to about 5%, except beside narrow peaks and in dips. Those at the Fermi level are averaged over about 0.1 eV, so beside a steep edge they take in its tail.", "The rest of the states lies in shells that aren't named, such as most elements' outer s, or in no orbital, as between the atoms. Most metals' empty p shells aren't projected on, so their neighbours' counts and shares take in part of that weight.", "The empty d shells of Sr and Ca are projected on for the shares, and not for the counts.", "The d shells of Sr and Ca are wide enough to take in part of the neighbours' states, so their weight at the Fermi level can be too high."], "values": {"filled_shells": {"Ga 4s": {"electrons_per_atom": 1.1, "centre_eV": -6.61, "lower_mark_eV": -8.8, "upper_mark_eV": -2.9}, "Ga 4p": {"electrons_per_atom": 2.6, "centre_eV": -2.28, "lower_mark_eV": -6.7, "upper_mark_eV": -0.4}}, "states_at_the_fermi_level_per_eV_per_atom": 0.41, "mean_states_per_eV_per_atom_in_ranges_from_the_fermi_level": {"−1.5 to 0 eV": 0.57, "−0.3 to 0 eV": 0.5, "0 to 0.3 eV": 0.33, "0 to 1.5 eV": 0.31}, "shares_at_the_fermi_level_percent": {"Ga 4p": 64, "Ca 3d": 20, "Sr 4d": 12, "Ga 4s": 1, "the rest": 3}, "states_at_the_fermi_level_per_eV_per_atom_of_its_element": {"Sr 4d": 0.43, "Ca 3d": 0.36, "Ga 4s": 0.006, "Ga 4p": 0.39}}, "structure": {"cell": {"a": 7.382, "c": 4.554}, "sites": [["Sr", "1a", 0, 0, 0], ["Ca", "2c", "1/3", "2/3", 0], ["Ga", "6k", 0.3355, 0, 0.5]], "relaxed_in": "r²SCAN", "starting_structure": "a calculated one from the Alexandria database"}, "ground_state": {"method": "r²SCAN", "program": "our DFT code", "energy_above_hull_meV_per_atom": 20, "magnetic_order": "none"}, "notes_on_the_results": {"notes": ["Within 1.5 eV of the Fermi level the density of states, per eV and atom and averaged over about 0.1 eV, is highest (0.68) at −1.25 eV. It stays above half of that from −2.63 to +0.13 eV, which reaches beyond those 1.5 eV. Within 1.5 eV of the Fermi level it is lowest (0.26) at +0.55 eV."]}, "run_times": {"this_property": ["Our DFT code, r²SCAN single point with density of states, 2 runs (9 atoms, 288 k-points, 1,815-point k-mesh for the density of states): 14 to 15 s each on 16 vCPUs (AMD EPYC).", "Of these, the runs added for the analysis of the shells (methods run: r²SCAN) used 4.0 vCPU-minutes.", "Of these, the runs added for the analysis of the Fermi level (methods run: r²SCAN) used 3.7 vCPU-minutes.", "A calculation may also rest on runs that weren't added for it."]}}